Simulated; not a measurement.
{"formula": "LuNbOs2", "space_group": "P4/mmm", "property": "electric field gradients and quadrupole couplings", "method": {"name": "r²SCAN", "program": "dft", "known_error": "These runs use's own PAW data, which differ from the ground state's."}, "notes": ["The gradients are for atoms at rest. Vzz is the tensor's principal value of largest size. A coupling is the size of eQVzz/h, for the isotope's tabulated quadrupole moment Q (Stone, IAEA, INDC(NDS)-0833, 2021).", "Spin–orbit coupling is left out, which can move the gradients at and beside Lu and Os. In our tests it moved some heavy elements' by next to nothing, and Bi's in Bi₂Se₃ by over half.", "We haven't compared a gradient at Os with measurement, so the known error doesn't cover it."], "caution": "Some of these results are doubtful; see the notes after them.", "structure": {"cell": {"a": 3.217, "c": 6.638}, "sites": [["Lu", "1a", 0, 0, 0], ["Nb", "1b", 0, 0, 0.5], ["Os", "2h", 0.5, 0.5, 0.2716]], "relaxed_in": "r²SCAN", "starting_structure": "a calculated one from the Alexandria database"}, "values": {"sites": {"Lu": {"Vzz_1e21_V_per_m2": -1.8, "asymmetry": 0.0, "isotope": "175Lu", "quadrupole_coupling_size_MHz": 152, "highest_NQR_line_MHz": 32.5}, "Nb": {"Vzz_1e21_V_per_m2": -1.14, "asymmetry": 0.0, "isotope": "93Nb", "quadrupole_coupling_size_MHz": 8.83, "highest_NQR_line_MHz": 1.47}, "Os": {"Vzz_1e21_V_per_m2": 5.77, "asymmetry": 0.0, "Vzz_axis": "along c (towards a neighbouring Os)", "isotope": "189Os", "quadrupole_coupling_size_MHz": 120, "highest_NQR_line_MHz": 60.0}}}, "ground_state": {"method": "r²SCAN", "program": "dft", "energy_above_hull_meV_per_atom": 0, "magnetic_order": "none"}, "notes_on_the_results": {"notes": ["By Löwdin's projections in the DFT code, Os's d orbitals hold 7.02 electrons, and dxy + dx²−y² − (dxz + dyz)/2 − dz² is −0.01, with z along the axis of Vzz. These counts move charge from anions to cations, so they compare only between sites with like neighbours, and to about 0.03 electron. A positive imbalance makes Vzz more positive, but uneven p orbitals, which aren't counted, often outweigh it.", "At Lu and Nb, a coarser mesh of k-points may change the gradient by up to a quarter, or by 0.04 × 10²¹ V/m² where it is small."]}, "run_times": {"this_property": ["r²SCAN single point with electric field gradients (4 atoms, 14,872 k-points): 2.3 min on 4 vCPUs (Intel Xeon).", "r²SCAN single point with electric field gradients on a coarser k-mesh as a check (4 atoms, 5,776 k-points): 98 s on 4 vCPUs (Intel Xeon).", "r²SCAN single point (4 atoms, 3,072 k-points): 39 s on 4 vCPUs (Intel Xeon).", "Together these used 18 vCPU-minutes."]}}